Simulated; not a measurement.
{"formula": "LuCuSb2", "space_group": "P4/nmm", "property": "Seebeck coefficient against doping and temperature", "of": {"carriers": "holes"}, "method": {"name": "Boltzmann equation at a constant relaxation time, on r²SCAN's bands with spin–orbit coupling", "program": "The DFT code and BoltzTraP2 26.3.1", "known_error": "In our tests on six undoped semimetals at 300 K, it had the wrong sign in four, and missed the measured coefficients by 9 to 177 μV/K. In later tests with the DFT code on ScAs and WSi₂, whose bands overlap by over 1 eV, it had the right signs, and missed their small coefficients by up to 7 μV/K. Our only test on a doped crystal whose bands overlap by over 0.1 eV in r²SCAN was Cu₃SbSe₄, which is really a semiconductor, and there it missed measured coefficients by up to 340 μV/K."}, "notes": ["Each mass is that of one parabolic band with as many holes and the same conductivity or Seebeck coefficient. Those are of the holes alone, and count the undoped crystal's own among them.", "The values without an axis are for grains of all orientations side by side.", "While one sign of carrier conducts, the coefficient depends on how the relaxation time changes with energy, and not on its length. The second set of values has scattering in proportion to the density of states, which in doped crystals missed measurements by more, nearly always falling short, and sometimes had the wrong sign. Among undoped semimetals it had the measured sign in CoSi, NbP, NbAs, TaAs and ScAs, but on r²SCAN's bands not in Fe₂VAl.", "Doping only moves the Fermi level in the static crystal's bands, which is crude at 10²¹ per cm³. Phonon drag and polarons are left out, and whether the crystal can be so doped or so heated isn't calculated."], "caution": "Some of these results are doubtful; see the notes after them.", "structure": {"origin_choice": 2, "cell": {"a": 4.222, "c": 9.873}, "sites": [["Lu", "2c", 0.25, 0.25, 0.2533], ["Cu", "2a", 0.75, 0.25, 0], ["Sb", "2b", 0.75, 0.25, 0.5], ["Sb", "2c", 0.25, 0.25, 0.8372]], "relaxed_in": "r²SCAN", "starting_structure": "a calculated one from the Materials Project"}, "values": {"seebeck_coefficient_microvolt_per_K": null}, "ground_state": {"method": "r²SCAN", "program": "dft", "energy_above_hull_meV_per_atom": 37, "magnetic_order": "none"}, "notes_on_the_results": {"notes": ["The interpolation misses further points by about 16 meV, which is more than our check allows. So the figures are only a guide, and aren't counted as this crystal's values.", "The undoped crystal's own electrons and holes change the coefficient by 10 μV/K or more up to 10²¹ per cm³ at 300 K, up to 10²¹ at 600 K and up to 10²¹ at 900 K, and the second set's often at heavier doping and lower temperature too. Those values, of which some even have their sign reversed, hang on the overlap, and on giving electrons and holes the same relaxation time. r²SCAN can close a real gap.", "The bands have an overlap of 0.97 eV, against an overlap of 1.00 eV without spin–orbit coupling. A narrow gap or an overlap can change much with the method, and these results with it.", "Within 0.3 eV of their top, the valence bands have maxima at a point near k = (0.06, 0.06, 0) (one valley), at Z (one valley, 0.03 eV lower), at a point near k = (0.27, 0, 0.22) (8 valleys, 0.10 eV lower), at Z (one valley, 0.21 eV lower) and further off at other points. Here k is in the reciprocal axes of the conventional cell. Valleys with a barrier of under 15 meV between them count as one.", "BoltzTraP2 interpolated the bands from 673 k-points that symmetry leaves distinct, and misses further points in and around the overlap by about 16 meV.", "If the real crystal has a gap, even HSE06 may leave it too narrow or closed, since the structure was relaxed without one, which can move the bonds that set it.", "The undoped values hang on the overlap, and the coefficient above all on the assumption that electrons and holes have the same relaxation time. At 300 K the two sets disagree even in its sign, so the bands alone don't settle it.", "No doping that was calculated gives the coefficient the carriers' own sign, so they have no power factor."]}, "run_times": {"this_property": ["r²SCAN+SOC single point with band energies, 5 runs (8 atoms, 294 k-points): from 20 s (bands at 40 k-points) to 49 s (bands at 255 k-points) on 16 vCPUs (AMD EPYC), summing to 3.0 min.", "BoltzTraP2, band interpolation and Boltzmann transport (8 atoms, 9 bands, 673 irreducible k-points): 18 s on 4 vCPUs (Intel Xeon).", "BoltzTraP2, band interpolation and search for valleys (8 atoms, 9 bands, 673 irreducible k-points): 15 s on 4 vCPUs (Intel Xeon).", "Together these used 50 vCPU-minutes."]}}